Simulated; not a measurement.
{"formula": "CuAgIn2", "space_group": "Imm2", "property": "relaxed structure and formation energy", "method": {"name": "r²SCAN", "program": "dft", "known_error": "On alloys and other crystals with few anions or none in our tests, it missed measured formation enthalpies by 0.05 eV per atom and volumes by 1.5% on average. Its competing phases and elements may have used any of our builds. Put on one zero, their energies agreed within 0.13 meV per atom in nine of ten, but about one magnetic run in fifty ended in another state."}, "notes": ["A learned potential took the relaxation's first steps, and DFT finished it. No distortion of lower symmetry was looked for, except any that an order of spins or orbitals brings, so the crystal may be unstable against one.", "The hull is built from a list of measured and predicted phases of these elements, in the same method. Most of those were relaxed by a learned potential and then loosely by DFT, which in a few left the potential's cell as it was.", "In our tests the cohesive energies of 22 transition metals missed by 0.4 eV per atom on average, and a compound carries its elements' errors in proportion.", "The states at the Fermi level are averaged over about 0.1 eV.", "A label such as In1 counts that element's sites, in the structure's order.", "The formation energy is relative to fcc Cu, fcc Ag and tetragonal In.", "Our list of phases has no other structure of this formula, so none was compared."], "values": {"formation_energy_eV_per_atom": 0.021, "energy_above_hull_meV_per_atom": 88, "cohesive_energy_eV_per_atom": 2.87, "band_gap_eV": 0.0, "states_at_fermi_level_per_eV_per_atom": 0.29, "unenhanced_sommerfeld_coefficient_mJ_per_K2_per_mol_of_atoms": 0.68, "density_g_per_cm3": 8.47, "volume_Å3_per_atom": 19.65, "magnetic_order": "none", "dimensions_of_bonding": 3, "is_polar": true, "nearest_neighbours_Å": {"Cu–In": 2.67, "Cu–Ag": 2.8}, "neighbours": {"Cu": "6 In (4 at 2.67 and 2 at 2.80 Å), 2 Ag at 2.80 Å and 2 Cu at 2.93 Å", "Ag": "2 Cu at 2.80 Å, 2 Ag at 2.93 Å and 6 In (4 at 2.95 and 2 at 3.06 Å)", "In1": "4 Cu at 2.67 Å, 4 In (2 at 2.93 and 2 at 3.46 Å) and 2 Ag at 3.06 Å", "In2": "2 Cu at 2.80 Å, 4 In (2 at 2.93 and 2 at 3.46 Å) and 4 Ag at 2.95 Å"}, "lowest_mixture_of_other_formulas": [{"formula": "CuIn2", "space_group": "Fm-3m", "share_of_atoms": 0.5, "formation_energy_eV_per_atom": -0.078, "structure_is_by_analogy": true}, {"formula": "Ag3In", "space_group": "Pmmn", "share_of_atoms": 0.333, "formation_energy_eV_per_atom": -0.054, "structure_is_by_analogy": true}, {"formula": "CuIn", "space_group": "P6/mmm", "share_of_atoms": 0.167, "formation_energy_eV_per_atom": -0.061, "structure_is_from": "Alexandria"}], "energy_above_that_mixture_meV_per_atom": 88}, "structure": {"cell": {"a": 2.927, "b": 4.432, "c": 12.117}, "sites": [["Cu", "2a", 0, 0, 0], ["Ag", "2b", 0, 0.5, 0.3033], ["In", "2a", 0, 0, 0.477], ["In", "2b", 0, 0.5, 0.6968]], "relaxed_in": "r²SCAN", "before_relaxation": {"source": "a calculated one from the Alexandria database", "space_group": "Imm2", "cell": {"a": 3.044, "b": 4.491, "c": 11.95}, "sites": [["Cu", "2a", 0, 0, 0], ["Ag", "2b", 0, 0.5, 0.3032], ["In", "2a", 0, 0, 0.4814], ["In", "2b", 0, 0.5, 0.6999]]}}, "notes_on_the_results": {"notes": ["No lower state came from starting with parallel spins."]}, "run_times": {"relaxation_and_ground_state": ["The learned potential PET-MAD, first guess at the structure, which DFT may not use (4 atoms): 13 s on 4 vCPUs (AMD EPYC).", "r²SCAN single point, 4 runs (4 atoms): from 9 s (384 k-points, light settings) to 17 s (384 k-points, spin-polarised, light settings) on 4 vCPUs (Intel Xeon), summing to 51 s.", "r²SCAN relaxation (4 atoms, 560 k-points, 5 steps): 22 s on 4 vCPUs (Intel Xeon).", "r²SCAN relaxation (4 atoms, 3,072 k-points, 6 steps): 32 s on 16 vCPUs (Intel Xeon).", "r²SCAN single point with band energies (4 atoms, 560 k-points, bands at 428 k-points): 36 s on 4 vCPUs (Intel Xeon).", "Together these used 17 vCPU-minutes."]}}